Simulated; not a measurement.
{"formula": "Ga2SnGeS6", "space_group": "Fdd2", "property": "relaxed structure and ground state", "method": {"name": "r²SCAN", "program": "VASP 6.6.1", "in_general": "The crystal is relaxed with density functional theory in VASP, a plane-wave PAW code, using r²SCAN, a meta-GGA functional, with spin. DFT starts from a learned potential's guess (PET-MAD or PET-OMat) where that lies near the starting structure, and from the starting structure too where the guess goes far. A few collinear magnetic orders are tried wherever a moment survives, and the relaxation keeps the starting symmetry unless such an order lowers it. All this is at 0 K, for perfectly ordered crystals, without zero-point energy, spin–orbit coupling, a Hubbard U or long-range dispersion forces. VASP gives the energies, forces and stresses, and our own optimiser moves the atoms and the cell, with the stress corrected for the finite cutoff."}, "values": {"volume_Å3_per_atom": 24.44, "density_g_per_cm3": 3.55, "formation_energy_eV_per_atom": -0.589, "cohesive_energy_eV_per_atom": 3.62, "band_gap_eV": 1.42, "least_direct_gap_eV": 1.42, "magnetic_order": "none"}, "structure": {"cell": {"a": 7.227, "b": 45.671, "c": 11.848}, "sites": [["Ga", "16b", 0.0064, 0.1843, 0], ["Ga", "16b", 0.0283, 0.1333, 0.2288], ["Sn", "16b", 0.0423, 0.3257, 0.0901], ["Ge", "8a", 0, 0, 0.3104], ["Ge", "8a", 0, 0, 0.801], ["S", "16b", -0.0006, 0.0396, 0.2039], ["S", "16b", 0.0103, 0.3695, 0.9205], ["S", "16b", -0.005, 0.1445, 0.8942], ["S", "16b", 0.007, 0.2542, 0.1724], ["S", "16b", 0.0138, 0.0391, 0.6871], ["S", "16b", 0.095, 0.1802, 0.1818]], "relaxed_in": "r²SCAN", "starting_structure": "a calculated one from the Materials Project", "before_relaxation": {"space_group": "Fdd2", "cell": {"a": 7.259, "b": 45.747, "c": 12.06}, "sites": [["Ga", "16b", 0.0099, 0.183, 0], ["Ga", "16b", 0.0344, 0.1339, 0.2278], ["Sn", "16b", 0.0325, 0.3236, 0.0823], ["Ge", "8a", 0, 0, 0.3041], ["Ge", "8a", 0, 0, 0.7956], ["S", "16b", 0.0023, 0.0402, 0.2004], ["S", "16b", 0.0024, 0.3684, 0.9187], ["S", "16b", 0.0046, 0.1435, 0.8942], ["S", "16b", 0.0065, 0.2548, 0.1655], ["S", "16b", 0.0135, 0.0392, 0.6837], ["S", "16b", 0.0911, 0.1813, 0.1804]]}}, "notes_on_the_results": {"notes": ["Relaxed Ga₂SnGeS₆: space group Fdd2, 40 atoms in the primitive cell, 24.44 Å³ per atom, 3.55 g/cm³", "Neighbours: Ga1 and Ga2 have 4 S at 2.21 to 2.35 Å [GaS₄ tetrahedron, angles 97 to 120°]. Sn has 6 S at 2.84 to 3.41 Å [1 more S at 3.56 Å]. Ge1 and Ge2 have 4 S at 2.21 to 2.29 Å [GeS₄ tetrahedron, angles 102 to 119°]. S1 and S5 have 1 Ge at 2.21 to 2.24 Å, 1 Ga at 2.27 to 2.35 Å (Ge–S–Ga 101 to 107°) and 1 Sn at 2.84 to 3.12 Å. S2 has 2 Ga at 2.29 Å (102° apart) and 2 Sn at 2.85 and 3.37 Å. S3 has 2 Ga at 2.21 and 2.25 Å (104° apart). S4 has 2 Ge at 2.28 and 2.29 Å (105° apart). S6 has 2 Ga at 2.26 Å (105° apart) and 1 Sn at 2.85 Å. The shortest Ga–Sn distance is 3.46 Å, Ga–Ga 3.51 Å, Ga–Ge 3.53 Å, Ge–Ge 3.62 Å and Sn–Ge 3.80 Å.", "DFT ends in this structure both from the starting structure and from a learned potential's guess.", "Formation energy: −0.589 eV per atom, from α-Ga (space group Cmce), grey Sn (space group Fd-3m), Ge (space group Fd-3m) and orthorhombic S₈ (space group Fddd).", "Magnetism: no moments survive from a start with parallel spins.", "Band gap (r²SCAN): 1.42 eV, direct, at Γ."]}, "run_times": {"this_calculation": ["The learned potential PET-MAD, first guess at the structure, which DFT may not use (40 atoms): 12 s on 4 vCPUs (Intel Xeon).", "VASP, r²SCAN single point, 3 runs (40 atoms): from 13 min (9 k-points, spin-polarised, light settings) to 42 min (21 k-points) on 16 vCPUs, summing to 74 min.", "The learned potential PET-OMat, finite-difference Hessian to precondition DFT's relaxation, 2 runs (40 atoms): 15 to 16 s each on 4 vCPUs (AMD EPYC).", "VASP, r²SCAN relaxation, 2 runs (40 atoms, 9 k-points): 44 min (7 steps) and 65 min (5 steps) on 16 vCPUs.", "VASP, r²SCAN single point with band energies (40 atoms, 15 k-points, bands at 51 k-points): 1.9 h on 16 vCPUs (Intel Xeon).", "Together these used 79 vCPU-hours."]}}